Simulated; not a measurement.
{"formula": "ScSi", "space_group": "Pnma", "property": "surface energy and work function", "of": {"face": "(2 1 0)", "termination": "Si, with Sc at 0.16 Å beneath it as cut"}, "method": {"name": "r²SCAN on a slab", "program": "dft", "known_error": "In our r²SCAN tests, work functions were 0.2 eV too low on average and up to 0.7 (37 faces of 16 crystals), and five elements' mean surface energies within 21% of measurement; compounds' are untested."}, "notes": ["The surface stress is rough: in our test on one face of a metal, it went from 0.8 to 1.9 N/m with the mesh and the thickness.", "The cut breaks 21.6 Sc–Si (2.77 to 2.98 Å), 18.0 Sc–Sc (3.40 to 3.66 Å) and 3.6 Si–Si (2.41 Å) bonds per nm², for the two new faces together.", "The slab is bare and stoichiometric. A learned potential (PET-OMat) chose its cut and starting positions, from which r²SCAN relaxed it. A reconstruction may have been missed, and no other thickness was tried."], "structure": {"cell": {"a": 7.393, "b": 3.662, "c": 5.336}, "sites": [["Sc", "4c", 0.1803, 0.25, 0.1178], ["Si", "4c", 0.0396, 0.25, 0.6368]], "relaxed_in": "r²SCAN", "starting_structure": "a calculated one from the Alexandria database", "slab": {"atoms": 32, "thickness_A": 10.4, "surface_cell": {"a": 5.34, "b": 10.41, "gamma": 90.0}}}, "values": {"surface_energy_J_per_m2": 1.28, "work_function_eV": 4.14, "tensile_surface_stress_averaged_over_directions_N_per_m": 1.5, "outer_atoms_move_out_from_slab_middle_A": {"Si": 0.07}}, "ground_state": {"method": "r²SCAN", "program": "dft", "energy_above_hull_meV_per_atom": 6, "magnetic_order": "none"}, "notes_on_the_results": {"notes": ["The remaining notes are on the crystal's structure and ground state.", "The crystal lies 6 meV per atom above another structure of this formula, one from the Materials Project in space group Cmcm."]}, "run_times": {"this_property": ["The learned potential PET-OMat, first guess at the structure, which DFT may not use (8 atoms): 10 s on 4 vCPUs (AMD EPYC).", "The learned potential PET-OMat, screening and relaxations of candidate slabs, 3 runs (at most 112 atoms): from 30 s (1 face) to 1.8 min (13 faces) on 16 vCPUs (Intel Xeon), summing to 3.1 min.", "r²SCAN relaxation in a fixed cell, 3 runs (cell with vacuum): from 29 s (24 atoms, 50 k-points, 6 steps) to 49 s (32 atoms, 28 k-points, 5 steps) on 16 vCPUs (Intel Xeon), summing to 1.8 min.", "r²SCAN single point, 6 runs: from 14 s (8 atoms, 1,485 k-points) to 51 s (32 atoms, 66 k-points, cell with vacuum) on 16 vCPUs (Intel Xeon), summing to 2.6 min.", "Together these used 2.0 vCPU-hours.", "These runs were for 3 cuts of its faces together."]}}